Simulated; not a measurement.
{"step": "Ir(C2H4)2(Cp)* → Ir(C2H4)2* + (Cp)*", "covered_by": "CO*, 9 in the cell, or 5.6 a nm²", "abbreviations": {"Cp": "cyclopentadienyl, C5H5"}, "face": "Ir(111)", "about": "Part of a network of reactions for the thermal atomic layer deposition of Ir on itself. The slab was cut from the crystal at rev-vdW-DF2's lattice (a = 3.859 Å), and is 11.1 Å thick, with its lowest 67% of atoms held. In rev-vdW-DF2's tests of this slab with Cl, CO and an adatom, a finer k-mesh than the energies' moved an energy of adsorption by up to 0.02 eV (1.0%), a wider cell (where the site was the same) by 0.05 eV (2.3%), and more held layers by 0.06 eV (2.9%), where the percentages are of those energies' mean size.", "method": "Plane-wave PAW DFT in our DFT code. rev-vdW-DF2 made the structures and vibrations, from starts that learned potentials proposed, and r²SCAN+rVV10, optB88-vdW and RPBE are single points on those structures. optB88-vdW is close kin to rev-vdW-DF2, so their agreement shows little. RPBE has no dispersion, so it binds large fragments too weakly, to the slab and to each other. A star marks what is adsorbed. Energies are electronic, with no zero-point energy unless they say so. PET-MAD ran with D3 dispersion. The slab is Ir150, with its lowest 100 atoms held, in a cell of 1.61 nm² by 32.5 Å, with a dipole correction. Its k-mesh is 2×2 shifted for structures and 3×3 shifted for energies, which are extrapolated from a Gaussian smearing of 0.2 eV. Each energy had a search for lower electronic states. rev-vdW-DF2's also tested for a magnet, and the other methods have spin only where it found one. In a bond or a structure the slab's atoms are marked (s) and the layer's (l), and z is from the slab's highest atom under the layer alone. Atoms count as bonded within 1.22 times the sum of their covalent radii plus 0.1 Å, and hollows of different stacking aren't told apart. Wavenumbers are with the slab held still, so by the reduced mass the stretch of a bond to one of its atoms is too low, by up to about half where that atom is much the lighter. The layer is held still too, so the stretch of a heavy atom's bond to one of its light atoms can be several times too low. The layer's copies are spectators, and whatever the equation names is added to them. Every structure has that same count, which stay whole on the slab but are arranged anew, and its energy is taken against the layer alone, as its own search arranged it, which needn't be the lowest way. What is added can squeeze the spectators into the rest of a small cell, which can cost more than on a wide face at this coverage. Only a metal atom that is added, bare or in a complex, may bond to spectators, and not if one of its ligands is their like. Any other bond to one counts as another species, and so as another step. Whether such a layer would form, or last at a process's temperature, isn't tested here. Each reactant and product is at its lowest found, in a cell of its own with the whole layer. But Ir(C2H4)2(Cp)* was sought by landing the free molecule, so a lower form may lie behind a barrier. A path may pass through such a form, and the values still count from the given one.", "the_layer_alone_in_rev-vdW-DF2": {"copies_by_their_bonds": {"C to 1 Ir": 9}}, "search": "The learned potential PET-MAD began 32 scans, tried tops in 128 further arrangements of the spectators, and refined the lowest. DFT tried 3 of its lowest paths, and a lower one may exist. Moves between sites, of the spectators too, are taken to be faster than the step.", "known_errors": ["Against 15 barriers of small molecules on Ru, Rh, Ir and NiAl, derived from measurements (three are those of functionals that match molecular beams, one of them RPBE), the mean absolute error was 0.41 eV (46% of the mean size) in rev-vdW-DF2, 0.50 (55%) in r²SCAN+rVV10, 0.35 (39%) in optB88-vdW and 0.16 (18%) in RPBE. On average rev-vdW-DF2 put the 7 from the gas 0.56 eV (77%) too low, the 5 splittings on the surface 0.29 eV (31%) too low and the 3 recombinations 0.28 eV (22%) too high. In rev-vdW-DF2, 29 differences between them of over 0.2 eV (0.87 on average) were 58% off, and 86% had the right sign. So rev-vdW-DF2 missed our pass mark (0.2 eV and 25%, with differences under 50% off and 85% right in sign). RPBE met it. Trends between faces are barely tested. No measured case had a halogen, a precursor or a large ligand, or was on Mo or a silicide.", "In all 26 whole reactions that were checked against tabulated enthalpies (of metal halides, carbonyls and RuO₄), all four methods put the way from the gaseous precursor to the film too far uphill, by a mean 1.6 to 1.9 eV a molecule (47% to 57% of the mean size). Their spread doesn't show this error, and how it's shared among the steps is unknown.", "That check is of clean faces. Among spectators only two values were checked, water's binding among O on Ru and CO's barrier to burning among O on Rh (with 0.44 of a layer, against the measured 0.5), and the mean absolute error was 0.18 eV (20% of the mean size) in rev-vdW-DF2, 0.33 (37%) in r²SCAN+rVV10, 0.18 (21%) in optB88-vdW and 0.27 (30%) in RPBE. These are too few for a pass.", "A lower arrangement may exist. A fragment that is no step's reactant has seldom had such a start.", "Of 161 random states and tops on covered faces, a search twice as long from another seed found one lower by over 0.1 eV for 29 (18%), by 1.12 eV at most, and only a higher one for 25. It found one for 1 of the 2 that had none.", "In 14 random cases with no spin in the narrower cells, VASP's r²SCAN+rVV10 gave the saddles' heights over their two ends within 0.008 eV of this program's on average (1.0% of their mean size), and 0.04 eV at worst."], "outcome": "The top is a saddle that was converged on DFT's forces, with a negative curvature along its mode. DFT relaxations from its two sides gave the structures before and after it. Those could stop at 0.05 eV/Å, so either may be a shelf and no true minimum. It's the highest point of a path of several stages, not all of which DFT followed. The Ir–C distance is already 2.60 Å in the minimum before this saddle, which is past what counts as a bond. DFT also followed that first stretch, and its top lies 0.24 eV lower in rev-vdW-DF2.", "top_above_the_reactants_eV": {"covered": {"rev-vdW-DF2": 0.78, "r²SCAN+rVV10": 0.58, "optB88-vdW": 0.87, "RPBE": 1.36, "range": "0.78 eV, 87% of their mean size (0.29 eV without RPBE)"}}, "top_above_the_free_molecule_eV": {"covered": {"rev-vdW-DF2": -0.18, "r²SCAN+rVV10": -0.66, "optB88-vdW": -0.26, "RPBE": 2.14, "range": "2.80 eV, 346% of their mean size (0.48 eV without RPBE)", "signs": "differ, but only by RPBE's"}}, "rates": {"about": "By transition-state theory, at kT/h over the highest in free energy of the top and the two sides, with no tunnelling, diffusion or count of equivalent paths. Where two fragments meet, a constant is per site, and is to be multiplied by both coverages. The adsorbate's atoms vibrate harmonically on a rigid slab, with imaginary modes and those under 50 cm⁻¹ raised to that, which understates the entropy of what is loosely bound. They leave out the layer's own vibrations and the entropy of its arrangements. The products apart have no energy here, so no rise to them is counted.", "°C": [200, 300, 400], "forward": {"rev-vdW-DF2_zero_point_change_to_the_top_eV": -0.02, "rev-vdW-DF2_prefactor_over_the_top_at_300_°C_per_s": "2.3e+11", "log10_rate_constant_per_s": {"rev-vdW-DF2": [3.3, 4.7, 5.7], "r²SCAN+rVV10": [5.5, 6.5, 7.2], "optB88-vdW": [2.3, 3.9, 5.0], "RPBE": [-2.8, -0.4, 1.4], "range": [8.3, 6.9, 5.8], "range_without_RPBE": [3.2, 2.6, 2.2]}}, "from_the_gas": {"about": "Of an ideal gas that is trapped at every collision, and then either leaves or takes this step, on 15 sites a nm². It assumes a free way to where the path begins, which may be a ready hole in the layer, so the real chance may be orders of magnitude lower.", "collisions_per_site_and_s_at_10_Pa": [4600.0, 4100.0, 3800.0], "log10_chance_per_collision_if_the_way_in_is_free": {"rev-vdW-DF2": [-5.3, -5.5, -5.6], "r²SCAN+rVV10": [-0.4, -1.3, -2.0], "optB88-vdW": [-4.5, -4.8, -5.0], "RPBE": [-30.0, -25.9, -23.0], "range": [29.6, 24.6, 21.0], "range_without_RPBE": [4.9, 4.2, 3.6]}}}, "in_rev-vdW-DF2": {"apart": {"Ir(C2H4)2(Cp)*": "C to 1 Ir"}, "along_the_path": {"before": {"eV_against_the_top_on_the_structures_mesh": -0.24, "parting_Ir1–C16_Å": 2.6, "bonded": "C to 1 Ir (×5); Ir to a spectator's O"}, "top": {"eV_against_the_top_on_the_structures_mesh": 0.0, "parting_Ir1–C16_Å": 3.55, "bonded": "C to 1 Ir (×5); Ir to a spectator's O"}, "after": {"eV_against_the_top_on_the_structures_mesh": -0.56, "parting_Ir1–C16_Å": 4.37, "bonded": "C to 1 Ir (×5); Ir to a spectator's O (×2)"}}, "at_the_top": {"bonds_to_the_slab_Å": {"C14–Ir(s)": [2.13], "C16–Ir(s)": [2.19], "C18–Ir(s)": [2.2], "C20–Ir(s)": [2.2], "C22–Ir(s)": [2.22]}, "own_bonds_Å": {"Ir1–C2": 2.09, "Ir1–C5": 2.08, "C2–C5": 1.42, "Ir1–C8": 2.07, "Ir1–C11": 2.06, "C8–C11": 1.45, "C14–C16": 1.49, "C16–C18": 1.44, "C18–C20": 1.49, "C14–C22": 1.49, "C20–C22": 1.44}, "bader_charge_e": 0.56, "bader_charges_e": {"Ir1": 0.62, "C2": -0.08, "C5": -0.09, "C8": -0.05, "C11": -0.05, "C14": -0.1, "C16": -0.1, "C18": -0.09, "C20": -0.08, "C22": -0.09}, "work_function_eV": {"the_layer_alone": 6.1, "with_it": 4.51}, "wavenumbers_cm-1": "21i 45 64 90 96 117 139 150 159 199 215 249 345 392 415 465 493 525 540 574 628 737 745 753 776 799 812 818 828 840 867 892 907 914 935 941 955 988 1005 1025 1032 1033 1043 1146 1170 1180 1201 1219 1229 1276 1319 1345 1419 1433 1467 1481 2770 2992 3003 3005 3015 3066 3077 3077 3084 3086 3089 3096 3101", "to_the_nearest_spectators_Å": ["Ir1–O(l) 2.17", "H17–C(l) 2.44", "H10–O(l) 2.58"], "structure_Å": "Ir1 0.00 0.00 4.18; C2 -1.71 0.54 5.26; H3 -1.89 -0.07 6.15; H4 -2.57 0.60 4.58; C5 -0.75 1.58 5.29; H6 -0.18 1.80 6.20; H7 -0.85 2.45 4.61; C8 0.29 -1.59 5.47; H9 -0.52 -1.75 6.19; H10 0.57 -2.48 4.91; C11 1.27 -0.55 5.70; H12 2.29 -0.68 5.33; H13 1.20 0.07 6.60; C14 -2.29 -0.35 1.85; H15 -1.50 -0.78 2.51; C16 -2.50 1.13 1.93; H17 -1.72 1.79 2.32; C18 -3.90 1.42 2.01; H19 -4.32 2.32 2.46; C20 -4.63 0.12 2.02; H21 -5.62 0.02 2.49; C22 -3.65 -0.93 1.97; H23 -3.81 -1.93 2.38; Ir(s) -1.83 -0.65 -0.21; Ir(s) -3.20 1.73 -0.06; Ir(s) -4.57 -0.65 -0.04; O(l) 1.39 -1.08 2.91; C(l) -1.62 4.17 1.80; O(l) -0.76 -3.52 2.95"}}, "notes": ["The clean face's top is no saddle.", "In RPBE the reactant lies above the free molecule at this structure, so barriers and rates from that state mean little there."], "doubts": ["The barrier to getting through the layer from the gas has no estimate here, and may be what limits this step."], "run_times": ["a search for a fragment's layers with the learned potential PET-MAD (212 atoms): 5,103 s on 16 vCPUs (AMD EPYC).", "anneals by molecular dynamics, and relaxations with a learned potential, and not DFT (168 atoms): 141 s on one shared H100.", "relaxations with a learned potential, and not DFT (168 atoms): 1 s on one shared H100.", "rev-vdW-DF2 relaxation of a slab in our DFT code, 4 runs (168 atoms): 200 to 463 s each on 16 vCPUs (AMD EPYC, Intel Xeon).", "a run of our DFT code that needed more memory, 3 runs (168 to 191 atoms): 357 to 475 s each on 16 vCPUs (Intel Xeon).", "rev-vdW-DF2 single point on a slab in our DFT code, with a search for lower electronic states, 3 runs (168 to 191 atoms): 722 to 1,130 s each on 32 vCPUs (AMD EPYC, Intel Xeon).", "a search for a fragment's poses with the learned potential PET-MAD (173 atoms): 1,392 s on 16 vCPUs (AMD EPYC).", "a search for a step's saddles with the learned potential PET-MAD, 2 runs (173 to 191 atoms): 3,758 to 8,715 s each on 16 vCPUs (AMD EPYC, Intel Xeon).", "a search for a fragment's poses among spectators with the learned potential PET-MAD (191 atoms): 700 s on 16 vCPUs (Intel Xeon).", "rev-vdW-DF2 search for a saddle and its ends in our DFT code, with the learned potential PET-MAD choosing the steps, 2 runs (191 atoms): 5,011 to 16,379 s each on 16 vCPUs (Intel Xeon).", "r²SCAN+rVV10 single point on a slab in our DFT code, with a search for lower electronic states, 2 runs (168 to 191 atoms): 895 to 1,120 s each on 16 vCPUs (AMD EPYC, Intel Xeon).", "optB88-vdW single point on a slab in our DFT code, with a search for lower electronic states, 2 runs (168 to 191 atoms): 353 to 445 s each on 16 vCPUs (Intel Xeon).", "RPBE single point on a slab in our DFT code, with a search for lower electronic states, 2 runs (168 to 191 atoms): 244 to 291 s each on 16 vCPUs (AMD EPYC, Intel Xeon).", "rev-vdW-DF2 single point on a slab in our DFT code, with a search for lower electronic states (168 atoms): 229 s on 16 vCPUs (Intel Xeon).", "rev-vdW-DF2 force constants of an adsorbate by finite differences in our DFT code, 4 runs (191 atoms): 2,727 to 3,722 s each on 16 vCPUs (Intel Xeon)."]}